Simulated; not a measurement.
{"formula": "K5Pr4Si4O16F", "space_group": "I-4", "property": "orbital make-up of the electronic states", "method": {"name": "r²SCAN, with Löwdin's projections of the states", "program": "our DFT code", "known_error": "In our tests on 61 crystals, our DFT code and VASP agreed within 0.05 eV on a centre and 1 point on a share nine times in ten, but another choice of orbitals often changes a share by 10 to 60% of itself, and typically moves a centre by 0.1 eV, or by 0.3 for an early metal's d and 0.7 for a metal's p."}, "notes": ["Our DFT code projects the states on free atoms' orbitals, made orthogonal by Löwdin's method, and our own script averages over energy, so counts and shares are approximate.", "A shell's centre is the mean energy of the middle 80% of its filled states, over all its element's atoms, and its marks are the means around their 10% and 90% points. Its count includes its share of the bonds, so a formally empty shell has one too.", "What a shell has below the lowest energy that is counted, as in the 2s bands of N, O and F, is left out, so its count can be short.", "Energies are from the valence-band top, and states are counted down to −12 eV, or −17 for K 3p. A shell may have gaps between its marks, so its centre is a mean and needn't be a level. Weight in a distant band can pull a mark far out, and the centre too.", "The shares of the highest filled and the lowest empty state are means over any states that are degenerate with them. Those within 0.3 eV can differ, since a flatter band nearby can outweigh that state.", "The rest of the states lies in shells that aren't named, such as most elements' outer s, or in no orbital, as between the atoms. At the lowest empty state it is so large that the named shells are a poor description. Most metals' empty p shells aren't projected on, so their neighbours' counts and shares take in part of that weight.", "The d shell of Pr is wide enough to take in part of the neighbours' states, so its weight in the filled states can be too high.", "The remaining notes are on the crystal's structure and ground state.", "Pr is calculated as trivalent, with its 4f electrons held in the core, so their moment and levels are left out. Its PAW file is pslibrary's, regenerated with an added f projector that was set by agreement with VASP.", "Pr's filled 4f level can really lie above the anions' bands, and narrow the gap greatly.", "The gap in r²SCAN is usually too narrow, unless a real 4f level lies inside it."], "structure": {"cell": {"a": 12.409, "c": 5.521}, "sites": [["K", "2a", 0, 0, 0], ["K", "8g", 0.0924, 0.3975, 0.5003], ["Pr", "8g", 0.1177, 0.8156, 0.4827], ["Si", "8g", 0.1042, 0.2453, 0.991], ["O", "8g", 0.0357, 0.2057, 0.7539], ["O", "8g", 0.0507, 0.1973, 0.2389], ["O", "8g", 0.116, 0.3764, 0.0046], ["O", "8g", 0.1997, 0.7737, 0.0538], ["F", "2b", 0, 0, 0.5]], "relaxed_in": "r²SCAN", "starting_structure": "a calculated one from the Materials Project"}, "values": {"filled_shells": {"K 3p": {"electrons_per_atom": 5.9, "centre_eV": -11.31, "lower_mark_eV": -11.5, "upper_mark_eV": -11.2}, "Pr 5d": {"electrons_per_atom": 1.2, "centre_eV": -2.4, "lower_mark_eV": -4.4, "upper_mark_eV": -0.6}, "Si 3p": {"electrons_per_atom": 0.9, "centre_eV": -3.31, "lower_mark_eV": -3.9, "upper_mark_eV": -2.3}, "O 2p": {"electrons_per_atom": 5.1, "centre_eV": -1.74, "lower_mark_eV": -4.1, "upper_mark_eV": -0.3}, "F 2p": {"electrons_per_atom": 5.6, "centre_eV": -2.99, "lower_mark_eV": -3.7, "upper_mark_eV": -1.9}}, "shares_within_0.3_eV_of_the_valence_band_top_percent": {"O 2p": 96, "Pr 5d": 2, "the rest": 2}, "shares_within_0.3_eV_of_the_conduction_band_bottom_percent": {"Pr 5d": 80, "O 2p": 5, "Si 3p": 2, "the rest": 13}, "shares_of_the_highest_filled_state_percent": {"O 2p": 98, "the rest": 2}, "shares_of_the_lowest_empty_state_percent": {"Pr 5d": 32, "O 2p": 2, "Si 3p": 1, "the rest": 64}}, "ground_state": {"method": "r²SCAN", "program": "our DFT code", "energy_above_hull_meV_per_atom": 0, "magnetic_order_without_4f_moments": "none"}, "notes_on_the_results": {"notes": ["The highest energy at which K 3p holds most of the states is −11.11 eV, and the next band begins 5.60 eV above that."]}, "run_times": {"this_property": ["Our DFT code, r²SCAN single point with density of states (30 atoms, 5×5×5 k-mesh, 11×11×11 k-mesh for the density of states): 3.0 min on 16 vCPUs (AMD EPYC)."]}}